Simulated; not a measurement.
{"formula": "FrK4Cl5", "space_group": "Immm", "property": "relaxed structure and formation energy", "method": {"name": "r²SCAN+rVV10", "program": "dft", "known_error": "On compounds with a large volume per atom in our tests, it missed measured formation enthalpies by 0.06 eV per atom and volumes by 1.7% on average."}, "notes": ["A learned potential took the relaxation's first steps, and DFT finished it. No distortion of lower symmetry was looked for, except any that an order of spins or orbitals brings, so the crystal may be unstable against one.", "The values with spin–orbit coupling rest on a further run, with no atom moved. All the others leave it out.", "The hull is built from a list of measured and predicted phases of these elements, in the same method. Most of those were relaxed by a learned potential and then loosely by DFT, which in a few left the potential's cell as it was.", "A label such as K1 counts that element's sites, in the structure's order.", "The formation energy is relative to bcc Fr (a calculated form, as the solid has never been made), bcc K and Cl₂ molecules.", "Our list of phases has no other structure of this formula, so none was compared.", "Nearly all the compounds of Fr from which the hull is built are copies of like elements' compounds, so a missing competing phase is likelier than usual.", "Francium has no stable isotope, so this crystal is radioactive.", "The gap of a halide in r²SCAN+rVV10 is typically 25 to 35% too narrow, by our tests.", "With spin–orbit coupling a gap in r²SCAN+rVV10 is usually too narrow, so it needn't be nearer the real one than the gap without."], "structure": {"cell": {"a": 4.483, "b": 6.515, "c": 22.828}, "sites": [["Fr", "2a", 0, 0, 0], ["K", "4i", 0, 0, 0.207], ["K", "4i", 0, 0, 0.3971], ["Cl", "2d", 0.5, 0, 0.5], ["Cl", "4j", 0.5, 0, 0.1152], ["Cl", "4j", 0.5, 0, 0.3026]], "relaxed_in": "r²SCAN+rVV10", "before_relaxation": {"source": "a guess, made by putting other elements into another crystal's structure, with its cell estimated from like compounds, by learned potentials and a fit to DFT's volumes", "space_group": "Immm", "cell": {"a": 4.555, "b": 6.539, "c": 22.965}, "sites": [["Fr", "2a", 0, 0, 0], ["K", "4i", 0, 0, 0.206], ["K", "4i", 0, 0, 0.3979], ["Cl", "2d", 0.5, 0, 0.5], ["Cl", "4j", 0.5, 0, 0.1126], ["Cl", "4j", 0.5, 0, 0.3021]]}}, "values": {"formation_energy_eV_per_atom": -2.246, "energy_above_hull_meV_per_atom": 37, "band_gap_eV": 5.11, "gap_is_direct": false, "least_direct_gap_eV": 5.15, "density_g_per_cm3": 2.77, "volume_Å3_per_atom": 33.33, "magnetic_order": "none", "formation_energy_with_spin_orbit_eV_per_atom": -2.247, "band_gap_with_spin_orbit_eV": 4.96, "least_direct_gap_with_spin_orbit_eV": 5.0, "dimensions_of_bonding": 3, "is_polar": false, "nearest_neighbours_Å": {"K–Cl": 3.07, "Fr–Cl": 3.26}, "neighbours": {"Fr": "6 Cl (2 at 3.26 and 4 at 3.45 Å) [FrCl₆ octahedron, angles 81 to 99°]", "K1": "6 Cl (2 at 3.07, 2 at 3.13 and 2 at 3.26 Å) [KCl₆ octahedron, angles 87 to 94°]", "K2": "6 Cl (2 at 3.11, 2 at 3.25 and 2 at 3.27 Å) [KCl₆ octahedron, angles 87 to 94°]", "Cl1": "4 K at 3.25 Å and 2 Fr at 3.26 Å", "Cl2": "4 K (2 at 3.07 and 2 at 3.27 Å) and 2 Fr at 3.45 Å", "Cl3": "6 K (2 at 3.11, 2 at 3.13 and 2 at 3.26 Å)"}, "lowest_mixture_of_other_formulas": [{"formula": "KCl", "space_group": "Fm-3m", "share_of_atoms": 0.8, "formation_energy_eV_per_atom": -2.288, "structure_is_from": "the Materials Project"}, {"formula": "FrCl", "space_group": "Pm-3m", "share_of_atoms": 0.2, "formation_energy_eV_per_atom": -2.266, "structure_is_by_analogy": true}], "energy_above_that_mixture_meV_per_atom": 37}, "notes_on_the_results": {"notes": ["The relaxed crystal is itself among the listed phases, one built by analogy with a form of CsK₄Cl₅.", "No moments survive from a start with parallel spins.", "The band gap is indirect, from the zone-boundary point k = (0.5, 0, 0.5) to Γ. The least direct gap lies at Γ. Here k is in the reciprocal axes of the conventional cell."]}, "run_times": {"relaxation_and_ground_state": ["The learned potential PET-MAD, first guess at the structure, which DFT may not use (10 atoms): 13 s on 4 vCPUs (Intel Xeon).", "r²SCAN+rVV10 single point, 3 runs (10 atoms): from 29 s (25 k-points) to 99 s (25 k-points, spin-polarised) on 4 vCPUs (Intel Xeon), summing to 2.9 min.", "r²SCAN+rVV10 relaxation (10 atoms, 25 k-points, 6 steps): 96 s on 4 vCPUs (Intel Xeon).", "r²SCAN+rVV10 single point with band energies (10 atoms, 25 k-points, bands at 52 k-points): 12 s on 16 vCPUs (Intel Xeon).", "r²SCAN+rVV10 single point with band energies (10 atoms, 25 k-points, bands at 9 k-points): 22 s on 4 vCPUs (Intel Xeon).", "r²SCAN+rVV10+SOC single point with band energies, 2 runs (10 atoms, 25 k-points): 19 s (bands at 10 k-points) and 2.5 min (with a search for the band edges over many further k-points) on 16 vCPUs.", "Together these used 69 vCPU-minutes."]}}